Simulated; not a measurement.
{"formula": "CoPS", "space_group": "Pmn2_1", "property": "refractive index and optical absorption", "method": {"name": "r²SCAN by independent particles, moved to HSE06's gap, without excitons, local fields, phonons or spin–orbit coupling", "program": "dft", "known_error": "In our tests on 54 crystals with direct gaps over 1.2 eV, it missed the refractive index measured below the gap by 3% on average, while Abbe numbers were about a quarter too high, and absorption near the edge was often only half the measured."}, "notes": ["The onsets share the error of HSE06's gap. In our tests on eight compounds of Cr, Fe, Co or Ni without moments, HSE06's gap was always wider than the measured one, by 0.5 to 2.3 eV, about as much as it lay above plain r²SCAN's.", "Coordinates of k are in the reciprocal axes of the conventional cell."], "caution": "Some of these results are doubtful; see the notes after them.", "values": {"refractive_index_at_long_wavelengths": 3.76, "electronic_permittivity": 14.1, "refractive_index_at_589_nm": 4.58, "refractive_index_at_589_nm_by_polarisation": {"along a": 4.54, "along b": 4.9, "along c": 4.28}, "birefringence_at_long_wavelengths": 0.167, "birefringence_at_589_nm": 0.618, "abbe_number": null, "onset_of_direct_absorption_at_1_per_μm_eV": 1.89, "onset_above_band_gap_eV": 0.72, "onset_of_direct_absorption_at_10_per_μm_eV": 2.3, "direct_absorption_at_589_nm_per_μm": 5.3, "efficiency_of_an_ideal_solar_cell_0.5_μm_thick_by_direct_absorption_percent": 13.4}, "structure": {"cell": {"a": 3.373, "b": 4.44, "c": 5.39}, "sites": [["Co", "2a", 0, 0.2449, 0], ["P", "2a", 0, 0.0481, 0.3783], ["S", "2a", 0, 0.4422, 0.6183]], "relaxed_in": "r²SCAN", "starting_structure": "a calculated one from the Alexandria database"}, "ground_state": {"method": "r²SCAN", "program": "dft", "energy_above_hull_meV_per_atom": 0, "magnetic_order": "none"}, "notes_on_the_results": {"notes": ["Every transition is moved up by 0.80 eV, which makes the least direct gap 1.89 eV, as in HSE06. The band gap in HSE06 is 1.17 eV, and without phonons nothing is absorbed between the two.", "The transition across r²SCAN's least direct gap, at a point near k = (0.06, 0.44, 0), is weak: its Kane energy 2|p|²/m is 0.84 eV, as a mean over polarisations (0.02 along a, 1.6 along b and 0.92 along c). The first transition at that point whose mean Kane energy is 1 eV or more lies 1.40 eV higher.", "Some polarisation reaches 1 per μm at 1.89 eV, and at 2.09 eV all of them do, a spread of 0.20 eV. By axis, it is first reached at 2.09 eV along a, 1.89 eV along b and 1.89 eV along c.", "Up to 9 eV, the mean ε₂, smoothed by 0.1 eV, has a peak of 22 at 3.9 eV.", "Light of 589 nm lies above the direct gap, so the index there is the real part of a complex one, which we haven't tested and which can change fast with the wavelength. The mean index rises by 0.3572 from 656 to 486 nm, for an Abbe number of 10.0, which doesn't count, since the crystal absorbs at or near those wavelengths.", "Sunlight (AM1.5G) offers 41.5 mA/cm² above the band gap of 1.17 eV, of which a film 500 nm thick on a mirror, with no reflection at its front, absorbs 17.1 by direct transitions. With only the radiative loss of a perfect absorber with that gap, a film's efficiency would be 13.4%. With so indirect a gap a real film also absorbs with a phonon's help, as silicon does, and could be far more efficient.", "If this gap lies between the filled and the empty d levels of Co, HSE06 may overstate it, since in pyrite it sets such levels over 1 eV farther apart than GW does (Zhang and Jiang, 2021, Front. Chem. 9, 747972). The onsets would then be too high, and the index too low.", "The remaining notes are on the crystal's structure and ground state.", "In r²SCAN, a gap as narrow as this crystal's is often half the real one, or less."]}, "run_times": {"this_property": ["HSE06 single point with band energies (6 atoms, 250 k-points, bands at 5 k-points): 29 s on 16 vCPUs (Intel Xeon).", "r²SCAN single point with independent-particle optics (6 atoms, 400 k-points, 200-point k-mesh for the optics, 57 bands, k·p interpolation between the k-points): 17 s on 4 vCPUs (AMD EPYC).", "r²SCAN single point with independent-particle optics (6 atoms, 400 k-points, 1 k-point for the optics, 19 empty bands): 9 s on 4 vCPUs (AMD EPYC).", "Together these used 9.5 vCPU-minutes."]}}